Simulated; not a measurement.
{"property": "binding of a point defect to a dislocation", "host": "AlAs", "host_structure": "zinc-blende", "dislocation": "90° Shockley partial", "burgers_vector": "1/6⟨112⟩, 2.32 Å long", "line": "⟨110⟩", "glide_plane": "{111}", "core": "Al core", "form": "glide set, with the double-period reconstruction", "defect": "Ga in place of Al", "series": ["Substitutes for Al, and its vacancy, at the 90° Shockley partial (Al core; double period) in AlAs, by defect", "Ga in place of Al at the dislocations of AlAs, by dislocation"], "definition": "The defect's energy in the perfect crystal less that at its best place found at the core, each over the same cell without it, so that a positive value means attraction. The defect is defined by the atoms added and removed, and may take any shape. The main value has the Fermi level at the middle of each method's own gap, and on each side the charge that HSE06 makes stable there, among those found. The cores' own bands keep their filling.", "cell": "A periodic cell of 576 atoms, 16.1 Å long along the line, has two straight dislocations of opposite sign, joined by a ribbon of intrinsic stacking fault. Each lies 20 Å from the nearest other, and the cell was strained to cancel its mean stress, except along the line. The two cores are chemically unlike, and can carry opposite charges, which shifts each one's electrostatic potential. One dislocation takes the defect.", "method": "Plane-wave PAW DFT in our DFT code, at 0 K, with no vibrations or spin–orbit coupling. Every run has a cutoff of 330 eV (the middle of its fade, and below the program's default for many elements), with our DFT code's larger frozen core for As, and Gaussian smearing of 0.01 eV. r²SCAN relaxed the structures, at its own lattice. The values in HSE06 and a dielectric-dependent r²SCAN hybrid (12.1% exact exchange, which is 1/ε∞ in r²SCAN) are single points on those. Each supercell's energy follows our DFT code's search for lower electronic states, magnetic ones included. The reference is a perfect supercell of 576 atoms with the same length along the line. Forces are under 0.02 eV/Å, at the k-point (¼, ¼, ¼). Charged cells have Kumagai and Oba's correction, with r²SCAN's static permittivity (a mean of 10.3), and the two cells are aligned by the potential at the atoms farthest from the cores. A charge counts only where our own test finds its carriers bound to the defect, and not spread through the cell or along a core. A carrier that only a hybrid's own relaxation would trap is missed.", "search": "At the core the learned potential PET-MAD made 64 relaxations, from unlike sites and from random leaps. At each charge of the main search another learned potential relaxed 44 starts. DFT relaxed 30 structures: the lowest of those and some sites picked for their strain or bonding, and at other charges its own lowest and some with a bond opened. The perfect crystal was searched likewise, with 3 in DFT.", "known_errors": "This kind of calculation missed its small check against measurements. In Si, r²SCAN binds neutral O 44% and neutral B 90% more strongly than measured, and neutral Au 53% more weakly, though measurements average over sites. A weaker check of sites, mostly against images of nitride alloys, passed with 9 of 10: in eight cases in GaN, AlN and diamond (four from one experiment) r²SCAN puts the solute on the observed side of the core, as its size alone would, and in GaN it picks the dislocation that gathers more Al, but not the one that gathers more Mg. Binding energies in other hosts, and the charge levels, are unchecked. In 15 repeats, a cell with 1.8 times the atoms changed r²SCAN's binding by 0.025 eV (3%) on average, and by up to 0.08 eV (20%) for a charged dopant in GaAs. In 5, a longer line changed it by 0.016 eV (1%) on average. In 29 random cases, two searches from different seeds, one twice as wide and neither with exchanges of atoms, gave main values within 0.05 eV in 25. For a vacancy and an interstitial in SiC they differed by 0.6 and 0.7 eV (19 and 66%). In 6 cases the energy at some charge differed by over 0.1 eV, so the other charges and the levels are less sure. On 67 bindings in 14 semiconductors, r²SCAN in VASP differed by 0.024 eV (2%) on average, and at most by 0.18 eV (43%), for Cu in InP. That leaves out five in which VASP ended in another spin state, and those in which it gave no value. In 58 tests of r²SCAN, PBEsol and RPBE on small cells, these settings gave forces within 0.5% of those at 600 eV with the default cores.", "charge": {"at_the_core": 0, "in_the_perfect_crystal": 0}, "binding_energy_eV": {"r²SCAN": 0.36, "HSE06": 0.31, "dielectric-dependent r²SCAN hybrid": 0.35}, "agreement": "All find attraction. They span 0.05 eV, or 15% of their mean size.", "second_code": {"about": "r²SCAN single points on the same structures and k-points, in VASP at 520 eV with its own PAW files and from the same starting moments, with the charge 0 on both sides.", "binding_eV": {"VASP": 0.36, "our DFT code": 0.36}}, "by_charge": {"+3": {"r²SCAN at the core": "3 As + 1 Al at 2.47–2.53 Å, 1.0 μB, but not stable while the clean core is neutral, so the core itself may hold these carriers", "r²SCAN in the perfect crystal": "not calculated"}, "+2": {"r²SCAN at the core": "3 As + 1 Al at 2.47–2.54 Å, 0.0 μB, but not stable while the clean core is neutral, so the core itself may hold these carriers", "r²SCAN in the perfect crystal": "leaves holes in a band"}, "+1": {"r²SCAN at the core": "3 As + 1 Al at 2.48–2.53 Å, 1.0 μB, but not stable while the clean core is neutral, so the core itself may hold these carriers", "r²SCAN in the perfect crystal": "not calculated"}, "0": {"r²SCAN at the core": "3 As + 1 Al at 2.48–2.53 Å, 0.0 μB", "r²SCAN in the perfect crystal": "4 As at 2.46 Å, 0.0 μB", "binding_eV": {"r²SCAN": 0.36, "HSE06": 0.31}}, "−2": {"r²SCAN at the core": "changes the other dislocation's bonds, probably by passing carriers to it", "r²SCAN in the perfect crystal": "leaves electrons in a band"}}, "charge_levels": {"about": "Transitions between the charges that count, in eV above the perfect crystal's valence edge, so with no shallow, hydrogen-like ones. HSE06 has only the charges that r²SCAN makes stable, or nearly so, in or near its gap, at the core or in the crystal. The core's are given only within the window in which the clean core stays neutral, as judged by the clean array's bands and by opening a bond to trap two carriers. Here it's narrowed by a deeper trap, which separate runs found by relaxing a guest's charged form without the guest.", "r²SCAN": {"crystal's_gap": 1.81, "in_the_perfect_crystal": "none found", "window": [0.81, 1.29], "at_the_core": "none found", "binding_eV_with_the_Fermi_level_at_the_window's_ends": [0.36, 0.36]}, "HSE06": {"crystal's_gap": 2.09, "in_the_perfect_crystal": "none found", "window": [0.97, 1.68], "at_the_core": "none found", "binding_eV_with_the_Fermi_level_at_the_window's_ends": [0.31, 0.31]}}, "by_place": {"about": "r²SCAN's binding at each unlike place that it relaxed, with the charge 0 there and in the perfect crystal. It leaves out 1 where the defect didn't hold that charge or the other dislocation changed, which may be lower.", "columns": ["x from the core's middle (Å)", "y", "the clean site's volume (% over the crystal's)", "nearest atoms", "binding (eV)"], "rows": [[-3.0, 0.6, 5.0, "3 As + 1 Al at 2.48–2.53 Å", 0.36], [2.8, 0.6, 6.2, "3 As + 1 Al at 2.47–2.54 Å", 0.36], [-0.8, 0.6, 1.8, "3 As + 1 Al at 2.44–2.53 Å", 0.32], [0.6, 0.6, 2.3, "3 As + 1 Al at 2.46–2.55 Å", 0.32], [-1.3, 3.8, -5.0, "4 As at 2.43–2.47 Å", 0.0], [9.2, -9.4, 0.0, "4 As at 2.46–2.47 Å", 0.0, "between the dislocations"], [-0.3, -2.8, 6.4, "4 As at 2.48–2.55 Å", -0.03]]}, "structures_in_r²SCAN": {"about": "Of the main states. Atoms are given in Å from the guest, with z along the line, and at the core y normal to {111}. The crystal's nearest neighbours are 2.46 Å apart. A Löwdin charge depends on its basis, and suits only a comparison of the two places.", "clean_core": {"period_ang": 8.03, "in_8.03_ang_of_line": {"rings_of_3_4_5_or_7_atoms": {"5": 4, "7": 8}, "atoms_without_their_four_usual_neighbours": {"Al bonded to 1 Al and 3 As": 4}}, "shortest_and_longest_bonds_ang": {"Al–As": [2.4, 2.6], "Al–Al": [2.57, 2.58]}, "least_and_greatest_bond_angle_deg": [92, 136]}, "at_the_core": {"ang_from_the_core's_middle": 3.1, "side": "the extra half-plane's (compressed)", "clean_site's_Voronoi_volume_percent_over_the_crystal's": 5.0, "clean_site's_neighbours": {"Al": 1, "As": 3}, "electron's_potential_energy_at_the_clean_site_over_the_far_atoms'_eV": 1.01, "nearest_atoms": "3 As + 1 Al at 2.48–2.53 Å", "ang_off_its_site": 0.09, "host_atoms_that_moved_over_0.3_bonds": 0, "Lowdin_charge_e": -0.04, "moment_added_to_the_cell_muB": 0.0, "atoms": ["Ga 0.00 0.00 0.00", "As -0.57 2.40 -0.28", "As -1.38 -1.01 1.81", "Al 2.26 0.00 1.10", "As -1.10 -0.94 -2.08", "Al 1.72 3.19 -0.34", "Al -0.22 -0.20 3.79", "As 3.66 -0.99 -0.61", "Al -0.82 -3.40 1.75", "Al -1.64 3.15 1.74", "As 2.83 2.34 1.64", "Al -3.65 -0.19 1.77", "As 2.07 -1.01 3.39", "Al -0.77 -3.38 -2.22", "Al -3.48 -0.18 -2.22", "As 0.58 -4.09 -0.24", "Al -1.64 3.14 -2.32", "Al -0.20 -0.20 -4.23", "As 2.83 2.33 -2.37", "As -0.51 2.27 3.73"]}, "in_the_perfect_crystal": {"nearest_atoms": "4 As at 2.46 Å", "ang_off_its_site": 0.0, "host_atoms_that_moved_over_0.3_bonds": 0, "Lowdin_charge_e": 0.12, "moment_added_to_the_cell_muB": 0.0, "relaxation_volume_from_the_cell's_pressure_ang3": -0.2, "atoms": ["Ga 0.00 0.00 0.00", "As 0.00 2.46 0.00", "As -2.32 -0.82 0.00", "As 1.16 -0.82 -2.01", "As 1.16 -0.82 2.01", "Al 2.32 3.28 0.00", "Al 3.48 0.00 -2.01", "Al 3.48 0.00 2.01", "Al 1.16 -3.28 -2.01", "Al 1.16 -3.28 2.01", "Al -1.16 3.28 2.01", "Al -3.48 0.00 2.01", "Al -2.32 -3.28 0.00", "Al -1.16 3.28 -2.01", "Al -3.48 0.00 -2.01", "Al 0.00 0.00 -4.02", "Al 0.00 0.00 4.02"]}}, "run_times": ["r²SCAN relaxation of the host alone in the dipole's cell, with a search for lower electronic states, in our DFT code (576 atoms): 30 s on one H100.", "a search of a defect's sites and shapes, with the learned potential PET-MAD, 2 runs (576 atoms): 166 to 207 s each on 16 vCPUs (AMD EPYC, Intel Xeon).", "r²SCAN relaxation of the defect in the dipole's cell, with a search for lower electronic states, in our DFT code, 30 runs (576 atoms): 29 to 75 s each on one H100.", "relaxations with a learned potential, and not DFT, 8 runs (576 atoms): 4 to 10 s each on one shared H100.", "r²SCAN relaxation of the host after the guest has left, in the dipole's cell, with a search for lower electronic states, in our DFT code, 2 runs (576 atoms): 47 to 51 s each on one H100.", "HSE06 single point of the defect in the dipole's cell, with a search for lower electronic states, in our DFT code, 4 runs (576 atoms): 50 to 52 s each on one H100.", "HSE06 single point of the host alone in the dipole's cell, with a search for lower electronic states, in our DFT code (576 atoms): 49 s on one H100.", "r²SCAN relaxation of carriers that the clean core traps, in the dipole's cell, with a search for lower electronic states, in our DFT code, 2 runs (576 atoms): 29 to 52 s each on one H100.", "HSE06 single point of carriers that the clean core traps, in the dipole's cell, with a search for lower electronic states, in our DFT code (576 atoms): 49 s on one H100.", "dielectric-dependent r²SCAN hybrid single point of the defect in the dipole's cell, with a search for lower electronic states, in our DFT code (576 atoms): 70 s on one H100.", "dielectric-dependent r²SCAN hybrid single point of the host alone in the dipole's cell, with a search for lower electronic states, in our DFT code (576 atoms): 77 s on one H100.", "r²SCAN relaxation of the host alone in the perfect supercell, with a search for lower electronic states, in our DFT code (576 atoms): 24 s on one H100.", "r²SCAN relaxation of the defect in the perfect supercell, with a search for lower electronic states, in our DFT code, 3 runs (576 atoms): 27 to 36 s each on one H100.", "HSE06 single point of the defect in the perfect supercell, with a search for lower electronic states, in our DFT code (576 atoms): 49 s on one H100.", "HSE06 single point of the host alone in the perfect supercell, with a search for lower electronic states, in our DFT code (576 atoms): 50 s on one H100.", "dielectric-dependent r²SCAN hybrid single point of the defect in the perfect supercell, with a search for lower electronic states, in our DFT code (576 atoms): 71 s on one H100.", "dielectric-dependent r²SCAN hybrid single point of the host alone in the perfect supercell, with a search for lower electronic states, in our DFT code (576 atoms): 72 s on one H100."]}